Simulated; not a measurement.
{"formula": "Na2Se", "space_group": "Fm-3m", "property": "point defect", "of": {"defect": "interstitial Li"}, "method": {"name": "r²SCAN+rVV10 supercell at one k-point, searched from several starting structures in PBEsol, corrected for its size, and set against HSE06's band edges", "program": "VASP 6.6.1, with our DFT code for the band edges and the permittivity, and pydefect 0.10.1 for the correction"}, "notes": ["Charges from +1 to −1 were calculated, in a supercell of 48 atoms whose images lie 11.7 Å apart. There, at one mean-value k-point, away from Γ, VASP relaxed four defect structures with PBEsol, and then, with r²SCAN+rVV10, the best at each charge that the defect held. A relaxation stops, often at its first step in the second functional, once it is predicted to gain under 4 meV more in the first or 8 meV in the second, and that gain is counted. One that runs out of steps may have up to 50 meV left. The size correction (after Kumagai and Oba) uses a static permittivity of 6.3.", "The remaining notes are on the crystal's structure and ground state.", "The gap in r²SCAN+rVV10 is typically 20 to 30% too narrow, by our tests."], "caution": "Some of these results are doubtful; see the notes after them.", "values": {"host_band_gap_eV": 3.04, "stable_charges": [1, 0], "transition_levels": [{"charges": "+1/0", "above_valence_band_eV": 2.96, "below_conduction_band_eV": 0.09, "kind": "shallow donor"}], "formation_energy_with_fermi_level_at_valence_band_top_eV": {"+1": -1.73, "0": 1.23}, "formation_energy_with_fermi_level_in_mid_gap_eV": -0.21, "growth_for_these_energies": {"favours_the_defect": "most", "chemical_potentials_from_elements_at_0_K_eV": {"Li": -0.31}, "in_equilibrium_with": ["elemental Na", "solid NaLiSe from the Materials Project"]}}, "structure": {"cell": {"a": 6.751}, "sites": [["Na", "8c", 0.25, 0.25, 0.25], ["Se", "4a", 0, 0, 0]], "relaxed_in": "r²SCAN+rVV10", "starting_structure": "a measured one from the Crystallography Open Database"}, "ground_state": {"method": "r²SCAN+rVV10", "program": "our DFT code", "energy_above_hull_meV_per_atom": 0, "magnetic_order": "none"}, "notes_on_the_results": {"notes": ["Aligned by the mean electrostatic potential, HSE06's valence-band top lies 0.33 eV below r²SCAN+rVV10's, and its conduction-band bottom 0.06 eV above r²SCAN+rVV10's, whose gap is 2.65 eV with the supercell's settings. Unless it is said below, a deep level stays put while those edges move, so its depth changes by that edge's shift.", "The level (+1/0) is shallow: no deeper state of its electron was found by a search that began in PBEsol, and a hydrogen-like model with a calculated band mass of 0.26 free-electron masses binds it by roughly 0.089 eV.", "At a charge of +1, it has 8 Na at 3.04 to 3.07 Å and 6 Se at 3.21 to 3.25 Å.", "From its element at 0 K, whatever else that would form, it costs 0.31 eV less.", "With the Fermi level less than 1.73 eV above the valence-band top its energy is below zero, so it would form until it had pushed the Fermi level back.", "Only the nearest neighbours are listed, so longer bonds may be left out. HSE06 often makes so wide a gap too narrow, by a few tenths of an eV or, in the widest, by over 2 eV, so levels may lie further from one edge or both than is given, and one just inside the true gap may be missed. The edges' error also passes into the formation energies of charged states, and of those with a shallow or localised carrier.", "The remaining notes are on the crystal's structure and ground state.", "Learned potentials relaxed some other structures of this formula and put them higher, and DFT didn't calculate them, so one may still be lower."], "on_the_method": {"known_error": "This sort of defect wasn't checked systematically, but donors' levels deeper than 0.1 eV were 0.4 eV from measured ones on average, and anion vacancies' 0.6 eV; formation energies were 0.5 eV off for Schottky and Frenkel pairs, nearly all in halides, and a like calculation of neutral oxygen vacancies was 0.8 eV off."}}, "run_times": {"this_property": ["Our DFT code, r²SCAN single point, 2 runs (3 atoms): 4 s (5×5×5 k-mesh) and 5 s (8×8×8 k-mesh) on 4 vCPUs (AMD EPYC).", "Our DFT code, r²SCAN single point with band energies, 2 runs (3 atoms, 5×5×5 k-mesh): 5 s (bands at 9 k-points) and 6 s (bands at 47 k-points) on 4 vCPUs (AMD EPYC).", "Our DFT code, HSE06 single point with band energies (3 atoms, 5×5×5 k-mesh, bands at 1 k-point): 8 s on 16 vCPUs (AMD EPYC).", "Our DFT code, r²SCAN single point with band energies (3 atoms, 6×6×6 k-mesh, bands at 4 k-points): 6 s on 4 vCPUs (AMD EPYC).", "Our DFT code, r²SCAN DFPT Γ-point phonons, permittivity and Born charges with their ground state (3 atoms, 6×6×6 k-mesh, further k-points of its own for the field's response): 21 s on 4 vCPUs (AMD EPYC).", "pydefect, finite-size charge corrections, 4 runs: 2 s each on 4 vCPUs (AMD EPYC), summing to 8 s.", "Its runs, timed or not, include those on the perfect crystal, and any on an element, but not those behind its hull of competing phases."]}}